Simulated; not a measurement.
{"subject": "Diffusion of one W adatom on Cu(100) with Zn in a quarter of its top layer", "series": ["Adatoms on Cu(100) with Zn in a quarter of its top layer, in which the adatom changes", "W adatoms on Cu(100), with a solute in a quarter of its top layer, in which the solute changes"], "substrate": "The cell has Cu₇₆Zn₄ and one adatom, in 10.07 × 10.07 Å at 90°, and is 22.6 Å high. It was cut from the fcc crystal (a = 3.561 Å in r²SCAN+rVV10), with close-packed rows along x, and its lowest 32 atoms are held. The added element's arrangement is a chosen model, p(2×2), and wasn't compared with others, such as mixed, clustered or misfitted ones. The clean slab was relaxed in each semilocal method, also from one random shake, which found nothing lower by over 0.02 eV. No other reconstruction was tried, whatever the real face does.", "method": {"r²SCAN+rVV10": "Plane-wave PAW in the DFT code, with a cutoff of 450 eV (the middle of a smooth one), 3 × 3 k-points centred on Γ, Gaussian smearing of 0.15 eV extrapolated to zero, and a dipole correction. Spin is collinear, with a free moment. Each site and saddle is converged to 0.03 eV/Å on DFT's own forces, and each saddle's DFT curvature along its path is negative or nearly zero, unless a doubt says otherwise. Forces had an SCF tolerance of 1e-6 eV an atom, which is looser than the default. Each energy had the default, and the program's search for lower electronic states.", "PBEsol": "Converged in the same way at its own lattice constant (+0.1%), with a cutoff of 420 eV. Its points began at r²SCAN+rVV10's, and it had no search of its own for other sites or paths.", "RPBE": "Converged in the same way at its own lattice constant (+3.2%), with a cutoff of 420 eV. Its points began at r²SCAN+rVV10's, and it had no search of its own for other sites or paths.", "search": "The learned potential PET-MAD-S v1.6.0 and then PET-OMat-S v1.0.0, corrected to this case's 33 r²SCAN+rVV10 points, proposed the structures. From 9 unlike places it found 1 site and traced 2 paths between sites, and 6 exchanges with one surface atom, of which DFT followed the lowest if it came within about 0.6 eV of the hops. Every energy here is DFT's, but which sites a saddle joins, and the stability of each point in other directions, rest on that corrected potential.", "left_out": "The energies have no zero-point or thermal part, and no spin–orbit coupling. The cell is neutral, and the surface has no defects but those named."}, "known_errors": ["No measurement on a strained, capped, alloyed or partly covered metal was compared. Against 87 measured barriers on flat faces, mostly of metals, r²SCAN+rVV10's median error is 26% (0.08 eV), more often too high than too low, which misses our mark of 20%. Between cases that share an adatom or a substrate and differ by over 0.1 eV, it has the right order in 169 of 186 pairs, with a mean error of 47% of the mean difference. The measurements have errors too, and those of different laboratories sometimes differ severalfold. On the 67 that all three have, the median errors are 25% in r²SCAN+rVV10, 26% in PBEsol and 19% in RPBE.", "Against 26 measured adsorption energies of metal atoms, nearly all on metals, r²SCAN+rVV10's median error is 26% (0.53 eV; always guessing the measured median gives 15%), and it binds too strongly in 21. That misses our mark of 10%.", "A harder search from other starts, begun on another potential, was made for 24 random cases of this sort. It changed none of 31 barriers by over 0.03 eV, and 2 more had a value in only one of the searches. Rearranged structures are only met by chance, and it met one over 0.1 eV below the usual search's lowest in 1 of those cases. In one its lowest site was 1.6 eV (20%) higher.", "In 15 random cases on flat metals, two more layers with a finer k-mesh and more vacuum changed barriers by a mean of 0.01 eV (2% of their mean size) and at most 0.03 eV, and adsorption energies by a mean of 0.04 eV (1% or less of their mean size) and at most 0.14 eV. In 1 case the larger cell gave no barrier. In one more the two cells' lowest sites were unlike structures, 2.8 eV apart.", "In 11 random cases on flat metals, a wider cell changed barriers by a mean of 0.01 eV (3% of their mean size) and at most 0.07 eV, and adsorption energies by a mean of 0.04 eV (1% of their mean size) and at most 0.11 eV. In one more the two cells' lowest sites were unlike structures, 1.1 eV apart."], "meanings": "An adsorption energy is from the clean slab and the free atom, and is negative where the atom binds. A barrier for hopping is the highest saddle on the lowest route that was found from the adatom's lowest site to a copy of it, less that site's energy. A structure counts as rearranged, and not as a site, if an atom of the slab has left its place, or if the adatom lies over 2 Å below where it would touch the slab from above (by covalent radii). In an exchange the adatom takes a surface atom's place, and that atom becomes the adatom. Its barrier also counts from the lowest site.", "doubts": ["Some of these results are doubtful; see the notes after them."], "energies_eV": {"barrier for hopping, in the easiest direction": {"r²SCAN+rVV10": 0.741, "PBEsol": 0.954, "RPBE": 0.738}, "barrier for exchange with a surface atom": {"r²SCAN+rVV10": 0.545, "PBEsol": 0.404, "RPBE": 0.375}, "adsorption energy": {"r²SCAN+rVV10": -3.39, "PBEsol": -3.992, "RPBE": -2.895}, "energy after an exchange, from the adatom's lowest site": {"r²SCAN+rVV10": -1.517}, "adsorption energy in the rearranged structure": {"r²SCAN+rVV10": -4.927}}, "agreement_between_methods": ["The barrier for hopping spans 0.216 eV among these 3 methods, or 27% of their mean size.", "The adsorption energy spans 1.097 eV among these 3 methods, or 32% of their mean size.", "Of the easiest hop and exchange, exchange is lower in r²SCAN+rVV10, PBEsol and RPBE.", "They agree on the sign of each energy that more than one of them gives."], "rates_per_second": {"about": "At 25, 100, 250 and 400 °C, for crossing one copy of that saddle from the site that its barrier counts from, by transition-state theory with no tunnelling or recrossing. Every method takes r²SCAN+rVV10's prefactors, which treat the adatom alone, on a held slab, as a quantum harmonic oscillator. The prefactors haven't been checked against measurements, and an error of 0.1 eV in a barrier changes a rate 49-fold at 25 °C and 5.6-fold at 400 °C.", "hopping, in the easiest direction": {"prefactor": "2.5e12, 2.5e12, 2.5e12, 2.5e12 (from vibrations of 2.2, 2.5 and 3.2 THz at the site, and 2.1 and 3.3 THz across the saddle)", "r²SCAN+rVV10": "7.4e-1, 2.4e2, 1.8e5, 7.0e6", "PBEsol": "1.9e-4, 3.2e-1, 1.6e3, 1.8e5", "RPBE": "8.4e-1, 2.7e2, 1.9e5, 7.4e6", "fastest_over_slowest": "4.5e3, 8.3e2, 1.2e2, 41"}, "exchange with a surface atom": {"prefactor": "2.5e12, 2.5e12, 2.5e12, 2.5e12 (assumed to be that for hopping in the easiest direction, so these rates may be tenfold off or more)", "r²SCAN+rVV10": "1.5e3, 1.1e5, 1.4e7, 2.1e8", "PBEsol": "3.7e5, 8.7e6, 3.2e8, 2.3e9", "RPBE": "1.1e6, 2.1e7, 6.1e8, 3.9e9", "fastest_over_slowest": "7.5e2, 2.0e2, 43, 19"}}, "routes_in_r²SCAN+rVV10": {"barrier for hopping, in the easiest direction": "Routes of this height span the whole plane. On the corrected potential one of them has 2 moves, of 2.4 and 2.6 Å, and advances by (-5.0, 0.0) Å.", "barrier for exchange with a surface atom": "On the corrected potential the Zn atom that is pushed out ends 3.8 Å from where the adatom was."}, "sites_and_saddles_in_r²SCAN+rVV10": {"lowest site": {"place": "a fourfold hollow", "nearest_neighbours_A": "1 Cu at 2.48, 1 Cu at 2.52, 1 Cu at 2.53, 1 Zn at 2.60", "height_over_the_clean_slab's_outermost_atom_A": 1.73, "most_displaced_atom_of_the_slab": "Zn, by 0.10 Å", "adatom's_Bader_charge_e": 0.2, "adatom's_Hirshfeld_moment_muB": 3.38, "cell's_moment_muB": 3.77, "change_in_the_work_function_eV": -0.3, "atoms_around_the_adatom_A": "W 0.00 0.00 0.00; Cu 1.21 1.21 -1.80; Cu 1.18 -1.38 -1.75; Cu -1.38 1.18 -1.75; Zn -1.41 -1.41 -1.67; Cu -0.10 -0.10 -3.57"}, "saddle of the hop": {"energy_over_the_lowest_site_eV": 0.741, "place": "0.2 Å from a bridge", "nearest_neighbours_A": "1 Cu at 2.41, 1 Zn at 2.54", "height_over_the_clean_slab's_outermost_atom_A": 1.93, "most_displaced_atom_of_the_slab": "Cu, by 0.15 Å", "adatom's_Bader_charge_e": 0.17, "adatom's_Hirshfeld_moment_muB": 4.01, "cell's_moment_muB": 4.31, "change_in_the_work_function_eV": -0.34, "adatom's_rough_share_of_the_motion_along_the_path": 0.93, "atoms_around_the_adatom_A": "W 0.00 0.00 0.00; Cu 0.00 1.09 -2.15; Zn 0.00 -1.62 -1.96; Cu 2.46 1.01 -1.94; Cu -2.46 1.01 -1.94; Cu -2.49 -1.49 -1.95; Cu 2.49 -1.49 -1.95; Cu -1.27 -0.26 -3.78; Cu 1.27 -0.26 -3.78; Zn 0.00 3.52 -1.92"}, "saddle of the exchange": {"energy_over_the_lowest_site_eV": 0.545, "nearest_neighbours_A": "1 Cu at 2.41, 1 Cu at 2.42, 1 Cu at 2.52, 1 Zn at 2.52", "height_over_the_clean_slab's_outermost_atom_A": 1.32, "most_displaced_atom_of_the_slab": "Zn, by 1.36 Å, with its neighbours 2 Cu at 2.33, 1 W at 2.52, 1 Cu at 2.60 Å", "adatom's_Bader_charge_e": 0.29, "adatom's_Hirshfeld_moment_muB": 2.67, "cell's_moment_muB": 2.97, "change_in_the_work_function_eV": -0.13, "adatom's_rough_share_of_the_motion_along_the_path": 0.33, "atoms_around_the_adatom_A": "W 0.00 0.00 0.00; Cu -1.59 1.15 -1.40; Cu 1.15 -1.59 -1.40; Cu -1.49 -1.49 -1.38; Zn 1.76 1.76 -0.44; Cu -0.17 -0.17 -3.02; Cu -0.25 2.31 -3.13; Cu 2.31 -0.25 -3.13; Cu 0.92 3.69 -1.43; Cu 3.69 0.91 -1.43; Cu -1.55 3.60 -1.41; Cu 3.60 -1.55 -1.41; Cu -2.71 -0.22 -3.16; Cu -0.22 -2.72 -3.16"}, "end of the exchange": {"energy_over_the_lowest_site_eV": -1.517, "nearest_neighbours_A": "2 Cu at 2.55, 1 Zn at 2.56, 2 Cu at 2.58, 2 Cu at 2.59, 2 Cu at 2.60", "height_over_the_clean_slab's_outermost_atom_A": 0.06, "most_displaced_atom_of_the_slab": "Zn, by 2.58 Å, with its neighbours 1 Cu at 2.44, 2 Cu at 2.50, 1 W at 2.56 Å", "place": "in the place of the atom that it pushed out", "adatom's_Bader_charge_e": 0.44, "adatom's_Hirshfeld_moment_muB": 1.33, "cell's_moment_muB": 2.05, "change_in_the_work_function_eV": -0.08, "atoms_around_the_adatom_A": "W 0.00 0.00 0.00; Cu 0.01 -2.54 -0.14; Cu -2.54 0.02 -0.14; Zn 1.39 1.38 1.65; Cu 0.01 2.58 -0.07; Cu 2.58 0.01 -0.07; Cu -1.25 -1.25 -1.90; Cu -1.24 1.28 -1.89; Cu 1.28 -1.24 -1.89; Cu 1.27 1.28 -1.88; Cu -2.48 -2.48 -0.13; Cu 2.51 -2.48 -0.12; Cu -2.48 2.51 -0.12; Cu 2.58 2.58 -0.12; Cu 0.02 0.02 -3.68"}, "rearranged structure": {"energy_over_the_lowest_site_eV": -1.537, "nearest_neighbours_A": "1 Cu at 2.55, 1 Zn at 2.56, 1 Cu at 2.56, 1 Cu at 2.58, 3 Cu at 2.59, 1 Cu at 2.60, 1 Zn at 2.61", "height_over_the_clean_slab's_outermost_atom_A": 0.05, "most_displaced_atom_of_the_slab": "Cu, by 2.56 Å, with its neighbours 1 Cu at 2.45, 1 Cu at 2.49, 1 Cu at 2.50, 1 Zn at 2.51, 1 Cu at 2.51, 1 Cu at 2.55, 2 Cu at 2.56, 1 W at 2.56 Å", "adatom's_Bader_charge_e": 0.4, "adatom's_Hirshfeld_moment_muB": 1.24, "cell's_moment_muB": 1.91, "change_in_the_work_function_eV": -0.07, "atoms_around_the_adatom_A": "W 0.00 0.00 0.00; Cu -0.01 -2.55 -0.13; Zn -1.37 1.38 1.66; Cu -2.56 0.02 -0.07; Cu 0.00 2.58 -0.06; Cu -1.27 -1.24 -1.88; Cu 1.27 -1.24 -1.88; Cu 1.26 1.28 -1.87; Cu -1.26 1.28 -1.87; Zn 2.61 0.02 0.04; Cu 2.48 -2.48 -0.12; Cu -2.50 -2.47 -0.11; Cu 2.49 2.52 -0.11; Cu -2.56 2.57 -0.11; Cu 0.00 0.02 -3.66"}}, "clean_surface": {"work_function_eV": {"r²SCAN+rVV10": 4.55, "PBEsol": 4.55, "RPBE": 4.21}, "top_layer's_d_band_centre_from_the_Fermi_level_eV": {"r²SCAN+rVV10": {"Cu": -2.63, "Zn": -7.28}}}, "free_atom": {"moment_muB": {"r²SCAN+rVV10": 6.0, "PBEsol": 6.0, "RPBE": 6.0}, "note": "Each is that method's lowest state, while the real atom has 4 unpaired electrons (by ASE's table)."}, "notes_on_the_results": {"doubts": ["The search met a structure in which the atom has gone beneath the surface, or displaced or reacted with its atoms, and which is 1.54 eV lower in r²SCAN+rVV10. So any barriers are those of a metastable adatom, and the barrier to that structure, which wasn't calculated, may be lower.", "The methods give the adatom unlike spins at its lowest site, with 3.4 μB in r²SCAN+rVV10, 2.0 μB in PBEsol and 3.1 μB in RPBE."]}, "run_times": ["r²SCAN+rVV10 relaxation of a bulk metal in the DFT code (1 atoms): 8 s on 8 vCPUs (AMD EPYC).", "r²SCAN+rVV10 relaxation of a clean slab (80 atoms): 472 s on 16 vCPUs (AMD EPYC).", "search for sites and paths on the learned potential PET-MAD-S v1.6.0 (81 atoms): 715 s on 8 vCPUs (AMD EPYC).", "r²SCAN+rVV10 single points that steer the search in the DFT code, 9 runs (81 atoms): 17 to 23 s each on one H100.", "search for sites and paths on the learned potential PET-OMat-S v1.0.0, corrected to the DFT points so far, 4 runs (81 atoms): 178 to 451 s each on 8 vCPUs (AMD EPYC).", "r²SCAN+rVV10 points that settle a minimum, and its search for lower states, in the DFT code, 3 runs (81 atoms): 35 to 82 s each on one H100.", "r²SCAN+rVV10 points that settle a saddle, and its search for lower states, in the DFT code, 2 runs (81 atoms): 44 to 56 s each on one H100.", "r²SCAN+rVV10 single point of a clean slab, with the search for lower states, in the DFT code (80 atoms): 760 s on 16 vCPUs (AMD EPYC).", "r²SCAN+rVV10 states of a free atom in the DFT code (1 atoms): 31 s on 8 vCPUs (AMD EPYC).", "r²SCAN+rVV10 single points for the adatom's vibrations in the DFT code, 2 runs (81 atoms): 38 to 42 s each on one H100.", "PBEsol relaxation of a bulk metal in the DFT code (1 atoms): 7 s on 8 vCPUs (AMD EPYC).", "PBEsol relaxation of a clean slab, 2 runs (80 atoms): 28 to 377 s each on 16 vCPUs (AMD EPYC).", "PBEsol single point of a clean slab, with the search for lower states, in the DFT code (80 atoms): 238 s on 16 vCPUs (AMD EPYC).", "PBEsol states of a free atom in the DFT code (1 atoms): 13 s on 8 vCPUs (AMD EPYC).", "PBEsol points that settle a minimum, and its search for lower states, in the DFT code (81 atoms): 83 s on one H100.", "PBEsol points that settle a saddle, and its search for lower states, in the DFT code, 2 runs (81 atoms): 38 to 42 s each on one H100.", "RPBE relaxation of a bulk metal in the DFT code (1 atoms): 6 s on 8 vCPUs (AMD EPYC).", "RPBE relaxation of a clean slab, 2 runs (80 atoms): 40 to 472 s each on 16 vCPUs (AMD EPYC).", "RPBE single point of a clean slab, with the search for lower states, in the DFT code (80 atoms): 415 s on 16 vCPUs (AMD EPYC).", "RPBE states of a free atom in the DFT code (1 atoms): 13 s on 8 vCPUs (AMD EPYC).", "RPBE points that settle a minimum, and its search for lower states, in the DFT code (81 atoms): 61 s on one H100.", "RPBE points that settle a saddle, and its search for lower states, in the DFT code, 2 runs (81 atoms): 39 to 66 s each on one H100."]}